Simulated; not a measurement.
{"formula": "NaTl2TiCl6", "space_group": "P-1", "property": "Bader charges", "method": {"name": "r²SCAN+U+rVV10 (U = 1.4 eV on Ti), with Bader's analysis of the density", "program": "our DFT code", "known_error": "In our tests on over 100 crystals, our DFT code's and VASP's mean charges of an element differed by 0.01 e in the median, and by about 0.3 e at most, in perchlorates, where our DFT code's match a calculation with all the electrons."}, "notes": ["A Bader charge is not an oxidation state: in a salt it's usually smaller, and in an alloy it also counts how the atoms share the space.", "Our own script averages the atoms' charges, and gives any maximum of the density on a bond between two like atoms of a non-metal or metalloid to those atoms.", "The values leave out spin–orbit coupling.", "The remaining notes are on the crystal's structure and ground state.", "In our tests on five chlorides and bromides, the gap in r²SCAN with a U was up to 1.5 eV too narrow.", "r²SCAN+U+rVV10 can choose the wrong magnetic order, or give one to a crystal that really has none.", "A U can give moments to a compound with one d electron that really has none, as it does the metal SrVO₃, and VO₂, whose ions really pair.", "With a U, an order of the d orbitals can distort a crystal far more than it really does."], "caution": "The crystal's structure or ground state is in some doubt; see the notes after the results.", "structure": {"cell": {"a": 6.991, "b": 7.078, "c": 7.136, "alpha": 119.44, "beta": 118.7, "gamma": 90.02}, "sites": [["Na", "1a", 0, 0, 0], ["Tl", "2i", 0.2526, 0.7423, 0.5003], ["Ti", "1e", 0.5, 0.5, 0], ["Cl", "2i", 0.2027, 0.3076, 0.9848], ["Cl", "2i", 0.269, 0.2826, 0.5263], ["Cl", "2i", 0.3248, 0.7971, 0.0156]], "relaxed_in": "r²SCAN+U+rVV10 (U = 1.4 eV on Ti)", "starting_structure": "a calculated one from the Alexandria database"}, "values": {"mean_charges_e": {"Na": 0.88, "Tl": 0.79, "Ti": 1.94, "Cl": -0.73}, "mean_basin_volumes_Å3": {"Na": 8.5, "Tl": 31.2, "Ti": 9.4, "Cl": 29.4}}, "ground_state": {"method": "r²SCAN+U+rVV10", "program": "our DFT code", "energy_above_hull_meV_per_atom": 0, "magnetic_order": "antiferromagnetic", "kind_of_order_is_decided_in_this_method": false}, "notes_on_the_results": {"notes": ["The remaining notes are on the crystal's structure and ground state.", "The crystal's relaxation began in space group R-3 with 10 atoms in the primitive cell, and didn't keep that symmetry.", "The magnetic order is undecided, since the lowest states are too close to rank with confidence.", "The gap depends on the order: in r²SCAN+U+rVV10 and on the same k-points, another state, with a net moment of 1.0 μB per formula unit, has a gap that is 0.07 eV narrower."]}, "run_times": {"this_property": ["Our DFT code, r²SCAN+U+rVV10 single point with Bader charges (20 atoms, 90 k-points, spin-polarised): 94 s on 16 vCPUs (Intel Xeon)."]}}